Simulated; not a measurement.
{"formula": "InGaCl3", "space_group": "P2_1/c", "property": "relaxed structure and formation energy", "method": {"name": "r²SCAN+rVV10", "program": "dft"}, "notes": ["A learned potential took the relaxation's first steps, and DFT finished it. No distortion of lower symmetry was looked for, except any that an order of spins or orbitals brings, so the crystal may be unstable against one.", "The hull is built from a list of measured and predicted phases of these elements, in the same method. Most of those were relaxed by a learned potential and then loosely by DFT, which in a few left the potential's cell as it was.", "A label such as Cl1 counts that element's sites, in the structure's order.", "The formation energy is relative to fcc In, α-Ga and Cl₂ molecules.", "The gap of a halide in r²SCAN+rVV10 is typically 25 to 35% too narrow, by our tests."], "caution": "Some of these results are doubtful; see the notes after them.", "values": {"formation_energy_eV_per_atom": -1.181, "energy_above_hull_meV_per_atom": 7, "cohesive_energy_eV_per_atom": 3.1, "band_gap_eV": 3.43, "gap_is_direct": false, "least_direct_gap_eV": 3.53, "density_g_per_cm3": 3.34, "volume_Å3_per_atom": 28.94, "magnetic_order": "none", "dimensions_of_bonding": 3, "is_polar": false, "nearest_neighbours_Å": {"Ga–Cl": 2.23, "In–Cl": 3.01}, "neighbours": {"In": "8 Cl at 3.01 to 3.60 Å [1 more Cl at 4.11 Å]", "Ga": "3 Cl (1 at 2.23, 1 at 2.24 and 1 at 2.26 Å) and 1 Ga at 2.38 Å [GaCl₃, with angles of 103, 106 and 108°]", "Cl1": "1 Ga at 2.26 Å and 3 In (1 at 3.09, 1 at 3.33 and 1 at 3.34 Å)", "Cl2": "1 Ga at 2.23 Å and 3 In (1 at 3.21, 1 at 3.43 and 1 at 3.59 Å)", "Cl3": "1 Ga at 2.24 Å and 2 In at 3.01 and 3.60 Å"}, "shortest_distances_of_other_pairs_Å": {"In–Ga": 3.88}, "lowest_mixture_of_other_formulas": [{"formula": "InGaCl4", "space_group": "P2/c", "share_of_atoms": 0.758, "formation_energy_eV_per_atom": -1.314, "structure_is_by_analogy": true}, {"formula": "In7Cl9", "space_group": "Pa-3", "share_of_atoms": 0.168, "formation_energy_eV_per_atom": -1.137, "structure_is_from": "the Materials Project"}, {"formula": "Ga", "share_of_atoms": 0.074}], "energy_above_that_mixture_meV_per_atom": 7}, "structure": {"cell": {"a": 6.891, "b": 8.469, "c": 11.671, "beta": 121.81}, "sites": [["In", "4e", 0.1959, 0.1219, 0.2462], ["Ga", "4e", 0.1424, 0.5974, 0.0621], ["Cl", "4e", 0.0235, 0.1796, 0.9236], ["Cl", "4e", 0.3373, 0.682, 0.9704], ["Cl", "4e", 0.4023, 0.5186, 0.2713]], "relaxed_in": "r²SCAN+rVV10", "before_relaxation": {"source": "a calculated one from the Open Quantum Materials Database", "space_group": "P2_1/c", "cell": {"a": 7.465, "b": 8.543, "c": 12.003, "beta": 122.75}, "sites": [["In", "4e", 0.2338, 0.1185, 0.2577], ["Ga", "4e", 0.1376, 0.596, 0.0634], ["Cl", "4e", 0.0083, 0.1833, 0.9133], ["Cl", "4e", 0.3149, 0.6764, 0.9697], ["Cl", "4e", 0.3974, 0.5143, 0.2676]]}}, "notes_on_the_results": {"notes": ["Through its 8 Cl, In shares edges with 4 In and 2 Ga, and corners with 6 In and 4 Ga. Through its 3 Cl, Ga shares edges with 2 In, and corners with 4 In.", "Learned potentials relaxed some other structures of this formula and put them higher, and DFT didn't calculate them, so one may still be lower.", "No moments survive from a start with parallel spins.", "The band gap is indirect, from a point near k = (0.23, 0.43, −0.24) to a point near k = (0.5, 0.21, 0). The least direct gap lies at a point near k = (0.5, 0.29, 0). Here k is in the reciprocal axes of the conventional cell."], "on_the_method": {"known_error": "On compounds with a large volume per atom in our tests, it missed measured formation enthalpies by 0.06 eV per atom and volumes by 1.7% on average. Its competing phases and elements may have used any of our builds. Put on one zero, their energies agreed within 0.13 meV per atom in nine of ten, but about one magnetic run in fifty ended in another state."}}, "run_times": {"relaxation_and_ground_state": ["The learned potential PET-MAD, first guess at the structure, which DFT may not use (20 atoms): 8 s on 4 vCPUs (AMD EPYC).", "r²SCAN+rVV10 single point (20 atoms, 16 k-points, spin-polarised): 10 s on 16 vCPUs (Intel Xeon).", "r²SCAN+rVV10 relaxation, 2 runs (20 atoms): 16 s (72 k-points, 2 steps) and 19 s (16 k-points, 10 steps) on 16 vCPUs (Intel Xeon).", "r²SCAN+rVV10 single point with band energies, 3 runs (20 atoms, 24 k-points): from 10 s (bands at 36 k-points) to 30 s (bands at 17 k-points) on 16 vCPUs, summing to 54 s.", "Together these used 27 vCPU-minutes."]}}